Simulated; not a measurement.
{"material": "amorphous Sc₀.₈Al₀.₂O₁.₅ on GaN", "family": "amorphous insulators on GaN and silicon carbide", "design": {"channel": "GaN", "host": "Sc", "guest": "Al", "share": 0.2, "nitrogen": 0}, "what": "one periodic stack of amorphous Sc₀.₈Al₀.₂O₁.₅ and GaN(0001), with two interfaces", "formula": "Al9Ga120Sc37H18N120O78", "method": "Quenched from the melt with the learned potential PET-MAD, and partly relaxed in r²SCAN with the channel's inner planes held. The barriers use this stack's line-up, HSE06 edges for the channel, and dielectric-dependent PBE0 edges for the vibrating glass. The channel is two mirrored halves, whose backs are capped with hydrogen and face each other across a gap.", "check_against_measurements": {"summary": "Barriers for holes were compared with 18 photoemission values from three groups, mostly of simple oxides on GaN. A change of insulator within one group's values was 0.63 eV off, against 1.03 eV for predicting no change, but among the metal oxides alone it was hardly better than predicting no change. Barriers for electrons failed the same check (1.6 eV off, no better than no change), and oxynitrides, the interface's own dipole and the other properties are unchecked.", "properties": {"barrier for holes": {"bar": "missed, with an error in a change of 0.63 eV, where 0.5 was allowed and predicting no change gives 1.03", "least_change_taken_as_resolved": "0.65 eV"}}, "failed": {"barrier for electrons": "an error in a change of 1.63 eV, against a bar of 0.50 and 1.60 for predicting no change"}}, "caveats": ["The hybrid's gaps of these glasses can miss those of real films by about 2 eV either way. Silica's is 9.9 eV against a measured 8.9 (Afanas'ev and Stesmans, 2000), and MgO's barriers on GaN are 2.3 eV for holes and 0.1 for electrons, against a measured 1.2 and 2.8 (Supardan and colleagues, 2019)."], "caution": "Some of these results are doubtful; see the notes after them.", "quench_ps": 13.8, "barriers_ev": {"electrons": 1.884, "holes": 0.998}, "r2scan_gap_at_one_k_point_ev": 2.429, "largest_force_left_ev_angstrom": 0.101, "structure_from_learned_potential": {"lattice_angstrom": [[9.567, 5.524, 0.0], [-9.567, 5.524, 0.0], [0.0, 0.0, 45.741]], "sites_fractional": [["Ga", 0.0016, 0.5023, 0.6135], ["Ga", 0.1681, 0.8347, 0.6123], ["Ga", 0.0008, 1.0, 0.6144], ["Ga", 0.1668, 0.3349, 0.6155], ["Ga", 0.3355, 0.6648, 0.616], ["Ga", 0.3345, 0.1668, 0.6127], ["Ga", 0.4992, 0.4994, 0.6095], ["Ga", 0.6698, 0.8409, 0.611], ["Ga", 0.5025, 0.0019, 0.6143], ["Ga", 0.6686, 0.3321, 0.6126], ["Ga", 0.83, 0.6656, 0.6111], ["Ga", 0.8356, 0.168, 0.6141], ["N", 0.1704, 0.6684, 0.5998], ["N", 0.3354, 0.0008, 0.5992], ["N", 0.1666, 0.1679, 0.6002], ["N", 0.3301, 0.4986, 0.5994], ["N", 0.4977, 0.8332, 0.6], ["N", 0.501, 0.332, 0.5984], ["N", 0.6658, 0.67, 0.5975], ["N", 0.8392, 0.0055, 0.599], ["N", 0.6694, 0.1653, 0.5991], ["N", 0.8346, 0.5007, 0.5992], ["N", 0.0002, 0.8338, 0.5993], ["N", 0.001, 0.334, 0.6], ["Ga", 0.1676, 0.6667, 0.5571], ["Ga", 0.334, 0.0002, 0.5566], ["Ga", 0.1665, 0.1672, 0.5572], ["Ga", 0.3317, 0.4999, 0.5568], ["Ga", 0.4986, 0.8328, 0.5571], ["Ga", 0.5002, 0.3326, 0.556], ["Ga", 0.6668, 0.6674, 0.5556], ["Ga", 0.8348, 0.0015, 0.5565], ["Ga", 0.6671, 0.1661, 0.5567], ["Ga", 0.8337, 0.4997, 0.5565], ["Ga", 0.0004, 0.834, 0.5565], ["Ga", 0.0002, 0.3332, 0.5572], ["N", 0.0, 0.5, 0.5426], ["N", 0.1667, 0.8333, 0.5426], ["N", 0.0, 0.0, 0.5426], ["N", 0.1667, 0.3333, 0.5426], ["N", 0.3333, 0.6667, 0.5426], ["N", 0.3333, 0.1667, 0.5426], ["N", 0.5, 0.5, 0.5426], ["N", 0.6667, 0.8333, 0.5426], ["N", 0.5, 0.0, 0.5426], ["N", 0.6667, 0.3333, 0.5426], ["N", 0.8333, 0.6667, 0.5426], ["N", 0.8333, 0.1667, 0.5426], ["Ga", 0.0, 0.5, 0.4998], ["Ga", 0.1667, 0.8333, 0.4998], ["Ga", 0.0, 0.0, 0.4998], ["Ga", 0.1667, 0.3333, 0.4998], ["Ga", 0.3333, 0.6667, 0.4998], ["Ga", 0.3333, 0.1667, 0.4998], ["Ga", 0.5, 0.5, 0.4998], ["Ga", 0.6667, 0.8333, 0.4998], ["Ga", 0.5, 0.0, 0.4998], ["Ga", 0.6667, 0.3333, 0.4998], ["Ga", 0.8333, 0.6667, 0.4998], ["Ga", 0.8333, 0.1667, 0.4998], ["N", 0.1667, 0.6667, 0.4858], ["N", 0.3333, 1.0, 0.4858], ["N", 0.1667, 0.1667, 0.4858], ["N", 0.3333, 0.5, 0.4858], ["N", 0.5, 0.8333, 0.4858], ["N", 0.5, 0.3333, 0.4858], ["N", 0.6667, 0.6667, 0.4858], ["N", 0.8333, 1.0, 0.4858], ["N", 0.6667, 0.1667, 0.4858], ["N", 0.8333, 0.5, 0.4858], ["N", 0.0, 0.8333, 0.4858], ["N", 1.0, 0.3333, 0.4858], ["Ga", 0.1667, 0.6667, 0.4431], ["Ga", 0.3333, 1.0, 0.4431], ["Ga", 0.1667, 0.1667, 0.4431], ["Ga", 0.3333, 0.5, 0.4431], ["Ga", 0.5, 0.8333, 0.4431], ["Ga", 0.5, 0.3333, 0.4431], ["Ga", 0.6667, 0.6667, 0.4431], ["Ga", 0.8333, 1.0, 0.4431], ["Ga", 0.6667, 0.1667, 0.4431], ["Ga", 0.8333, 0.5, 0.4431], ["Ga", 0.0, 0.8333, 0.4431], ["Ga", 1.0, 0.3333, 0.4431], ["N", 0.0, 0.5, 0.4291], ["N", 0.1667, 0.8333, 0.4291], ["N", 0.0, 0.0, 0.4291], ["N", 0.1667, 0.3333, 0.4291], ["N", 0.3333, 0.6667, 0.4291], ["N", 0.3333, 0.1667, 0.4291], ["N", 0.5, 0.5, 0.4291], ["N", 0.6667, 0.8333, 0.4291], ["N", 0.5, 0.0, 0.4291], ["N", 0.6667, 0.3333, 0.4291], ["N", 0.8333, 0.6667, 0.4291], ["N", 0.8333, 0.1667, 0.4291], ["Ga", 0.0, 0.5, 0.3863], ["Ga", 0.1667, 0.8333, 0.3863], ["Ga", 0.0, 0.0, 0.3863], ["Ga", 0.1667, 0.3333, 0.3863], ["Ga", 0.3333, 0.6667, 0.3863], ["Ga", 0.3333, 0.1667, 0.3863], ["Ga", 0.5, 0.5, 0.3863], ["Ga", 0.6667, 0.8333, 0.3863], ["Ga", 0.5, 0.0, 0.3863], ["Ga", 0.6667, 0.3333, 0.3863], ["Ga", 0.8333, 0.6667, 0.3863], ["Ga", 0.8333, 0.1667, 0.3863], ["N", 0.1667, 0.6667, 0.3723], ["N", 0.3333, 1.0, 0.3723], ["N", 0.1667, 0.1667, 0.3723], ["N", 0.3333, 0.5, 0.3723], ["N", 0.5, 0.8333, 0.3723], ["N", 0.5, 0.3333, 0.3723], ["N", 0.6667, 0.6667, 0.3723], ["N", 0.8333, 1.0, 0.3723], ["N", 0.6667, 0.1667, 0.3723], ["N", 0.8333, 0.5, 0.3723], ["N", 0.0, 0.8333, 0.3723], ["N", 1.0, 0.3333, 0.3723], ["H", 0.3333, 1.0, 0.35], ["H", 0.1667, 0.1667, 0.35], ["H", 0.3333, 0.5, 0.35], ["H", 0.5, 0.8333, 0.35], ["H", 0.6667, 0.6667, 0.35], ["H", 0.6667, 0.1667, 0.35], ["H", 0.8333, 0.5, 0.35], ["H", 0.0, 0.8333, 0.35], ["H", 1.0, 0.3333, 0.35], ["Ga", 0.0017, 0.5014, 0.9993], ["Ga", 0.1682, 0.8358, 0.9983], ["Ga", 0.0006, 0.9992, 0.9972], ["Ga", 0.1698, 0.3374, 0.9996], ["Ga", 0.3364, 0.6678, 0.998], ["Ga", 0.3321, 0.164, 0.9984], ["Ga", 0.4973, 0.4984, 0.9988], ["Ga", 0.6691, 0.8353, 0.0077], ["Ga", 0.4993, 0.0016, 0.9995], ["Ga", 0.6677, 0.3391, 0.9994], ["Ga", 0.837, 0.6681, 0.0026], ["Ga", 0.8367, 0.1728, 0.0007], ["N", 0.1701, 0.6694, 0.0123], ["N", 0.3337, 0.9995, 0.0137], ["N", 0.1662, 0.1669, 0.0124], ["N", 0.3358, 0.5036, 0.0142], ["N", 0.5015, 0.8362, 0.0141], ["N", 0.4986, 0.3327, 0.0135], ["N", 0.6657, 0.6656, 0.0139], ["N", 0.8362, 0.0039, 0.0137], ["N", 0.6657, 0.1691, 0.0133], ["N", 0.8346, 0.4994, 0.0148], ["N", 0.0038, 0.8365, 0.0146], ["N", 0.0032, 0.3367, 0.0146], ["Ga", 0.167, 0.6673, 0.0557], ["Ga", 0.3328, 0.9999, 0.0563], ["Ga", 0.1669, 0.1668, 0.0557], ["Ga", 0.3335, 0.5005, 0.0564], ["Ga", 0.4979, 0.8335, 0.0574], ["Ga", 0.4996, 0.3327, 0.0562], ["Ga", 0.666, 0.6642, 0.0576], ["Ga", 0.8364, 0.0026, 0.0573], ["Ga", 0.6663, 0.1673, 0.0563], ["Ga", 0.8337, 0.4989, 0.057], ["Ga", 0.0018, 0.8347, 0.0567], ["Ga", 0.0012, 0.3346, 0.0568], ["N", 0.0, 0.5, 0.0708], ["N", 0.1667, 0.8333, 0.0708], ["N", 0.0, 0.0, 0.0708], ["N", 0.1667, 0.3333, 0.0708], ["N", 0.3333, 0.6667, 0.0708], ["N", 0.3333, 0.1667, 0.0708], ["N", 0.5, 0.5, 0.0708], ["N", 0.6667, 0.8333, 0.0708], ["N", 0.5, 0.0, 0.0708], ["N", 0.6667, 0.3333, 0.0708], ["N", 0.8333, 0.6667, 0.0708], ["N", 0.8333, 0.1667, 0.0708], ["Ga", 0.0, 0.5, 0.1136], ["Ga", 0.1667, 0.8333, 0.1136], ["Ga", 0.0, 0.0, 0.1136], ["Ga", 0.1667, 0.3333, 0.1136], ["Ga", 0.3333, 0.6667, 0.1136], ["Ga", 0.3333, 0.1667, 0.1136], ["Ga", 0.5, 0.5, 0.1136], ["Ga", 0.6667, 0.8333, 0.1136], ["Ga", 0.5, 0.0, 0.1136], ["Ga", 0.6667, 0.3333, 0.1136], ["Ga", 0.8333, 0.6667, 0.1136], ["Ga", 0.8333, 0.1667, 0.1136], ["N", 0.1667, 0.6667, 0.1276], ["N", 0.3333, 1.0, 0.1276], ["N", 0.1667, 0.1667, 0.1276], ["N", 0.3333, 0.5, 0.1276], ["N", 0.5, 0.8333, 0.1276], ["N", 0.5, 0.3333, 0.1276], ["N", 0.6667, 0.6667, 0.1276], ["N", 0.8333, 1.0, 0.1276], ["N", 0.6667, 0.1667, 0.1276], ["N", 0.8333, 0.5, 0.1276], ["N", 0.0, 0.8333, 0.1276], ["N", 1.0, 0.3333, 0.1276], ["Ga", 0.1667, 0.6667, 0.1703], ["Ga", 0.3333, 1.0, 0.1703], ["Ga", 0.1667, 0.1667, 0.1703], ["Ga", 0.3333, 0.5, 0.1703], ["Ga", 0.5, 0.8333, 0.1703], ["Ga", 0.5, 0.3333, 0.1703], ["Ga", 0.6667, 0.6667, 0.1703], ["Ga", 0.8333, 1.0, 0.1703], ["Ga", 0.6667, 0.1667, 0.1703], ["Ga", 0.8333, 0.5, 0.1703], ["Ga", 0.0, 0.8333, 0.1703], ["Ga", 1.0, 0.3333, 0.1703], ["N", 0.0, 0.5, 0.1843], ["N", 0.1667, 0.8333, 0.1843], ["N", 0.0, 0.0, 0.1843], ["N", 0.1667, 0.3333, 0.1843], ["N", 0.3333, 0.6667, 0.1843], ["N", 0.3333, 0.1667, 0.1843], ["N", 0.5, 0.5, 0.1843], ["N", 0.6667, 0.8333, 0.1843], ["N", 0.5, 0.0, 0.1843], ["N", 0.6667, 0.3333, 0.1843], ["N", 0.8333, 0.6667, 0.1843], ["N", 0.8333, 0.1667, 0.1843], ["Ga", 0.0, 0.5, 0.2271], ["Ga", 0.1667, 0.8333, 0.2271], ["Ga", 0.0, 0.0, 0.2271], ["Ga", 0.1667, 0.3333, 0.2271], ["Ga", 0.3333, 0.6667, 0.2271], ["Ga", 0.3333, 0.1667, 0.2271], ["Ga", 0.5, 0.5, 0.2271], ["Ga", 0.6667, 0.8333, 0.2271], ["Ga", 0.5, 0.0, 0.2271], ["Ga", 0.6667, 0.3333, 0.2271], ["Ga", 0.8333, 0.6667, 0.2271], ["Ga", 0.8333, 0.1667, 0.2271], ["N", 0.1667, 0.6667, 0.2411], ["N", 0.3333, 1.0, 0.2411], ["N", 0.1667, 0.1667, 0.2411], ["N", 0.3333, 0.5, 0.2411], ["N", 0.5, 0.8333, 0.2411], ["N", 0.5, 0.3333, 0.2411], ["N", 0.6667, 0.6667, 0.2411], ["N", 0.8333, 1.0, 0.2411], ["N", 0.6667, 0.1667, 0.2411], ["N", 0.8333, 0.5, 0.2411], ["N", 0.0, 0.8333, 0.2411], ["N", 1.0, 0.3333, 0.2411], ["H", 0.3333, 1.0, 0.2634], ["H", 0.1667, 0.1667, 0.2634], ["H", 0.3333, 0.5, 0.2634], ["H", 0.5, 0.8333, 0.2634], ["H", 0.6667, 0.6667, 0.2634], ["H", 0.6667, 0.1667, 0.2634], ["H", 0.8333, 0.5, 0.2634], ["H", 0.0, 0.8333, 0.2634], ["H", 1.0, 0.3333, 0.2634], ["Sc", 0.9971, 0.3495, 0.6784], ["O", 0.3508, 0.3348, 0.6983], ["O", 0.3371, 0.3483, 0.9091], ["O", 0.3416, 0.0024, 0.7589], ["Sc", 0.6711, 0.1689, 0.6794], ["O", 0.0095, 0.1355, 0.7053], ["O", 0.2482, 0.2191, 0.7575], ["O", 0.8425, 0.1962, 0.9611], ["O", 0.4563, 0.5439, 0.8513], ["O", 0.6928, 0.5567, 0.8682], ["Sc", 0.0078, 0.4407, 0.875], ["Al", 0.6522, 0.6819, 0.6623], ["O", 0.5385, 0.3551, 0.7533], ["O", 0.7554, 0.8281, 0.8071], ["Sc", 0.8021, 0.066, 0.8811], ["O", 0.0671, 0.1221, 0.8008], ["Al", 0.2481, 0.2083, 0.7962], ["O", 0.1588, 0.3296, 0.6567], ["Sc", 0.3806, 0.1729, 0.7356], ["O", 0.499, 0.9968, 0.9585], ["O", 0.3275, 0.6468, 0.6565], ["O", 0.3639, 0.9425, 0.8408], ["O", 0.4364, 0.6887, 0.794], ["Al", 0.6876, 0.6539, 0.7169], ["O", 0.5887, 0.2098, 0.8131], ["Sc", 0.3412, 0.5137, 0.9328], ["O", 0.0051, 0.9953, 0.6555], ["O", 0.0464, 0.6327, 0.8693], ["O", 0.5426, 0.8215, 0.8484], ["O", 0.672, 0.3553, 0.9581], ["Sc", 0.519, 0.3534, 0.6737], ["O", 0.5571, 0.655, 0.6952], ["Sc", 0.277, 0.6153, 0.7623], ["O", 0.0235, 0.6987, 0.704], ["Sc", 0.4237, 0.031, 0.8004], ["Sc", 0.7267, 0.0935, 0.7522], ["O", 0.9198, 0.1534, 0.7613], ["O", 0.1726, 0.4528, 0.7877], ["O", 0.3018, 0.1051, 0.8127], ["Sc", 0.5414, 0.4363, 0.8373], ["O", 0.6161, 0.9936, 0.7964], ["O", 0.5161, 0.5138, 0.6496], ["O", 0.3015, 0.8431, 0.704], ["Sc", 0.3326, 0.99, 0.9299], ["O", 0.1374, 0.6744, 0.7556], ["O", 0.3632, 0.5397, 0.7361], ["Sc", 0.6208, 0.7062, 0.8742], ["O", 0.1631, 0.8546, 0.9574], ["O", 0.1643, 0.4707, 0.9063], ["O", 0.518, 0.1974, 0.7014], ["Sc", 0.46, 0.4763, 0.7623], ["O", 0.1312, 0.3983, 0.8462], ["Al", 0.5937, 0.8306, 0.8106], ["O", 0.3763, 0.6861, 0.9588], ["O", 0.209, 0.9535, 0.8936], ["Sc", 0.4648, 0.3171, 0.9355], ["O", 0.9769, 0.9639, 0.9585], ["Sc", 0.8616, 0.5937, 0.8464], ["Sc", 0.9747, 0.8076, 0.6754], ["Sc", 0.3475, 0.5165, 0.6908], ["O", 0.8364, 0.2865, 0.7974], ["O", 0.8603, 0.1209, 0.835], ["O", 0.656, 0.6511, 0.7543], ["O", 0.1739, 0.3661, 0.96], ["Sc", 0.5111, 0.8407, 0.9301], ["O", 0.6384, 0.0968, 0.8609], ["Sc", 0.6506, 0.2779, 0.8768], ["O", 0.0188, 0.5062, 0.6533], ["O", 0.2053, 0.0296, 0.7077], ["O", 0.8328, 0.3518, 0.7042], ["O", 0.6584, 0.3165, 0.6522], ["Sc", 0.0389, 0.0773, 0.7486], ["O", 0.6695, 0.4935, 0.7035], ["Sc", 0.1752, 0.2976, 0.8819], ["Sc", 0.8192, 0.7263, 0.7804], ["Sc", 0.0025, 0.2663, 0.8023], ["O", 0.3423, 0.1499, 0.958], ["O", 0.7375, 0.5423, 0.8086], ["O", 0.1663, 0.8386, 0.6534], ["Sc", 0.8546, 0.5222, 0.937], ["O", 0.855, 0.6698, 0.9632], ["O", 0.8245, 0.8119, 0.7008], ["Al", 0.7171, 0.1504, 0.8226], ["O", 0.4802, 0.4786, 0.959], ["Al", 0.4759, 0.9233, 0.8647], ["O", 0.8235, 0.3543, 0.9094], ["O", 0.5072, 0.0175, 0.6546], ["Al", 0.992, 0.8244, 0.9462], ["O", 0.4736, 0.2679, 0.8611], ["O", 0.9921, 0.4965, 0.9586], ["O", 0.988, 0.8155, 0.848], ["Sc", 0.6743, 0.1715, 0.9388], ["O", 0.9917, 0.874, 0.7582], ["Sc", 0.3431, 0.0003, 0.6775], ["O", 0.8212, 0.504, 0.7517], ["O", 0.9782, 0.2224, 0.8969], ["Al", 0.0646, 0.7946, 0.882], ["Sc", 0.9475, 0.9764, 0.8374], ["O", 0.407, 0.8823, 0.9007], ["O", 0.379, 0.3886, 0.8042], ["Sc", 0.8276, 0.9944, 0.6834], ["Sc", 0.9842, 0.5349, 0.7283], ["O", 0.6649, 0.2265, 0.7504], ["Sc", 0.175, 0.1724, 0.6796], ["O", 0.1401, 0.5078, 0.7046], ["O", 0.5185, 0.6827, 0.9101], ["O", 0.6893, 0.8478, 0.6509], ["Sc", 0.2932, 0.0818, 0.8571], ["O", 0.6841, 0.0166, 0.9165], ["O", 0.1356, 0.1263, 0.8586], ["O", 0.8241, 0.3928, 0.8516], ["O", 0.8371, 0.1673, 0.6558], ["O", 0.3361, 0.1682, 0.6534], ["Sc", 0.1839, 0.6789, 0.677], ["Sc", 0.7164, 0.365, 0.7853], ["Sc", 0.3095, 0.5213, 0.8233], ["O", 0.8071, 0.8958, 0.8716], ["O", 0.8091, 0.6769, 0.6512], ["O", 0.9555, 0.7284, 0.9131], ["Sc", 0.0111, 0.337, 0.9369], ["Al", 0.6879, 0.3694, 0.7264], ["O", 0.5207, 0.1824, 0.9129], ["Sc", 0.1702, 0.8538, 0.7362], ["O", 0.7074, 0.0405, 0.709]]}, "structure_after_r2scan": {"lattice_angstrom": [[9.567, 5.524, 0.0], [-9.567, 5.524, 0.0], [0.0, 0.0, 45.741]], "sites_fractional": [["Ga", 0.0003, 0.5011, 0.6129], ["Ga", 0.1665, 0.8324, 0.6122], ["Ga", 0.999, 0.9973, 0.6144], ["Ga", 0.1653, 0.3325, 0.6157], ["Ga", 0.3342, 0.6623, 0.6162], ["Ga", 0.3325, 0.1649, 0.6129], ["Ga", 0.4992, 0.4987, 0.6101], ["Ga", 0.6676, 0.8366, 0.6116], ["Ga", 0.5005, 0.9996, 0.6139], ["Ga", 0.667, 0.3302, 0.6127], ["Ga", 0.8287, 0.6636, 0.6112], ["Ga", 0.8335, 0.1651, 0.6138], ["N", 0.1699, 0.6669, 0.5997], ["N", 0.3336, 0.9992, 0.5993], ["N", 0.1649, 0.1659, 0.6004], ["N", 0.3294, 0.4965, 0.5997], ["N", 0.4968, 0.8309, 0.6001], ["N", 0.4993, 0.3305, 0.5986], ["N", 0.6649, 0.6679, 0.5975], ["N", 0.8367, 0.002, 0.5992], ["N", 0.6679, 0.1635, 0.5991], ["N", 0.8327, 0.4986, 0.599], ["N", 0.9991, 0.832, 0.5992], ["N", 0.9999, 0.3322, 0.6001], ["Ga", 0.1678, 0.6668, 0.5571], ["Ga", 0.3338, 0.0001, 0.5567], ["Ga", 0.1663, 0.1671, 0.5574], ["Ga", 0.3317, 0.4996, 0.557], ["Ga", 0.4986, 0.8326, 0.5572], ["Ga", 0.4999, 0.3325, 0.5563], ["Ga", 0.6666, 0.6672, 0.5557], ["Ga", 0.8344, 0.0009, 0.5567], ["Ga", 0.667, 0.1659, 0.5567], ["Ga", 0.8334, 0.4996, 0.5565], ["Ga", 0.0002, 0.8338, 0.5566], ["Ga", 0.0002, 0.3329, 0.5572], ["N", 0.0, 0.5, 0.5426], ["N", 0.1667, 0.8333, 0.5426], ["N", 0.0, 0.0, 0.5426], ["N", 0.1667, 0.3333, 0.5426], ["N", 0.3333, 0.6667, 0.5426], ["N", 0.3333, 0.1667, 0.5426], ["N", 0.5, 0.5, 0.5426], ["N", 0.6667, 0.8333, 0.5426], ["N", 0.5, 0.0, 0.5426], ["N", 0.6667, 0.3333, 0.5426], ["N", 0.8333, 0.6667, 0.5426], ["N", 0.8333, 0.1667, 0.5426], ["Ga", 0.0, 0.5, 0.4998], ["Ga", 0.1667, 0.8333, 0.4998], ["Ga", 0.0, 0.0, 0.4998], ["Ga", 0.1667, 0.3333, 0.4998], ["Ga", 0.3333, 0.6667, 0.4998], ["Ga", 0.3333, 0.1667, 0.4998], ["Ga", 0.5, 0.5, 0.4998], ["Ga", 0.6667, 0.8333, 0.4998], ["Ga", 0.5, 0.0, 0.4998], ["Ga", 0.6667, 0.3333, 0.4998], ["Ga", 0.8333, 0.6667, 0.4998], ["Ga", 0.8333, 0.1667, 0.4998], ["N", 0.1667, 0.6667, 0.4858], ["N", 0.3333, 1.0, 0.4858], ["N", 0.1667, 0.1667, 0.4858], ["N", 0.3333, 0.5, 0.4858], ["N", 0.5, 0.8333, 0.4858], ["N", 0.5, 0.3333, 0.4858], ["N", 0.6667, 0.6667, 0.4858], ["N", 0.8333, 1.0, 0.4858], ["N", 0.6667, 0.1667, 0.4858], ["N", 0.8333, 0.5, 0.4858], ["N", 0.0, 0.8333, 0.4858], ["N", 1.0, 0.3333, 0.4858], ["Ga", 0.1667, 0.6667, 0.4431], ["Ga", 0.3333, 1.0, 0.4431], ["Ga", 0.1667, 0.1667, 0.4431], ["Ga", 0.3333, 0.5, 0.4431], ["Ga", 0.5, 0.8333, 0.4431], ["Ga", 0.5, 0.3333, 0.4431], ["Ga", 0.6667, 0.6667, 0.4431], ["Ga", 0.8333, 1.0, 0.4431], ["Ga", 0.6667, 0.1667, 0.4431], ["Ga", 0.8333, 0.5, 0.4431], ["Ga", 0.0, 0.8333, 0.4431], ["Ga", 1.0, 0.3333, 0.4431], ["N", 0.0, 0.5, 0.4291], ["N", 0.1667, 0.8333, 0.4291], ["N", 0.0, 0.0, 0.4291], ["N", 0.1667, 0.3333, 0.4291], ["N", 0.3333, 0.6667, 0.4291], ["N", 0.3333, 0.1667, 0.4291], ["N", 0.5, 0.5, 0.4291], ["N", 0.6667, 0.8333, 0.4291], ["N", 0.5, 0.0, 0.4291], ["N", 0.6667, 0.3333, 0.4291], ["N", 0.8333, 0.6667, 0.4291], ["N", 0.8333, 0.1667, 0.4291], ["Ga", 0.0, 0.5, 0.3863], ["Ga", 0.1667, 0.8333, 0.3863], ["Ga", 0.0, 0.0, 0.3863], ["Ga", 0.1667, 0.3333, 0.3863], ["Ga", 0.3333, 0.6667, 0.3863], ["Ga", 0.3333, 0.1667, 0.3863], ["Ga", 0.5, 0.5, 0.3863], ["Ga", 0.6667, 0.8333, 0.3863], ["Ga", 0.5, 0.0, 0.3863], ["Ga", 0.6667, 0.3333, 0.3863], ["Ga", 0.8333, 0.6667, 0.3863], ["Ga", 0.8333, 0.1667, 0.3863], ["N", 0.1667, 0.6667, 0.3723], ["N", 0.3333, 1.0, 0.3723], ["N", 0.1667, 0.1667, 0.3723], ["N", 0.3333, 0.5, 0.3723], ["N", 0.5, 0.8333, 0.3723], ["N", 0.5, 0.3333, 0.3723], ["N", 0.6667, 0.6667, 0.3723], ["N", 0.8333, 1.0, 0.3723], ["N", 0.6667, 0.1667, 0.3723], ["N", 0.8333, 0.5, 0.3723], ["N", 0.0, 0.8333, 0.3723], ["N", 1.0, 0.3333, 0.3723], ["H", 0.3333, 1.0, 0.35], ["H", 0.1667, 0.1667, 0.35], ["H", 0.3333, 0.5, 0.35], ["H", 0.5, 0.8333, 0.35], ["H", 0.6667, 0.6667, 0.35], ["H", 0.6667, 0.1667, 0.35], ["H", 0.8333, 0.5, 0.35], ["H", 0.0, 0.8333, 0.35], ["H", 1.0, 0.3333, 0.35], ["Ga", 0.0011, 0.5015, 1.0], ["Ga", 0.1674, 0.8354, 0.9984], ["Ga", 0.9999, 0.9989, 0.9973], ["Ga", 0.1694, 0.3372, 0.0003], ["Ga", 0.3369, 0.6678, 0.9983], ["Ga", 0.3307, 0.163, 0.999], ["Ga", 0.4962, 0.4982, 0.9992], ["Ga", 0.6684, 0.835, 0.0075], ["Ga", 0.4984, 0.0011, 0.9996], ["Ga", 0.6667, 0.339, 0.9998], ["Ga", 0.8361, 0.6679, 0.003], ["Ga", 0.8355, 0.1725, 0.0013], ["N", 0.1704, 0.6697, 0.0125], ["N", 0.3328, 0.9987, 0.0139], ["N", 0.1653, 0.1663, 0.0127], ["N", 0.3354, 0.5037, 0.0146], ["N", 0.5014, 0.8365, 0.0143], ["N", 0.4974, 0.3323, 0.0138], ["N", 0.6651, 0.6655, 0.0141], ["N", 0.8359, 0.0034, 0.0139], ["N", 0.6644, 0.1689, 0.0136], ["N", 0.8341, 0.4995, 0.0151], ["N", 0.0034, 0.8364, 0.0148], ["N", 0.0027, 0.3368, 0.015], ["Ga", 0.1671, 0.6675, 0.0557], ["Ga", 0.3327, 0.9998, 0.0563], ["Ga", 0.1667, 0.1666, 0.0558], ["Ga", 0.3334, 0.5005, 0.0566], ["Ga", 0.498, 0.8336, 0.0573], ["Ga", 0.4993, 0.3326, 0.0563], ["Ga", 0.6658, 0.6643, 0.0575], ["Ga", 0.8363, 0.0024, 0.0572], ["Ga", 0.6658, 0.1672, 0.0563], ["Ga", 0.8335, 0.4989, 0.0571], ["Ga", 0.0018, 0.8348, 0.0567], ["Ga", 0.0012, 0.3347, 0.0569], ["N", 0.0, 0.5, 0.0708], ["N", 0.1667, 0.8333, 0.0708], ["N", 0.0, 0.0, 0.0708], ["N", 0.1667, 0.3333, 0.0708], ["N", 0.3333, 0.6667, 0.0708], ["N", 0.3333, 0.1667, 0.0708], ["N", 0.5, 0.5, 0.0708], ["N", 0.6667, 0.8333, 0.0708], ["N", 0.5, 0.0, 0.0708], ["N", 0.6667, 0.3333, 0.0708], ["N", 0.8333, 0.6667, 0.0708], ["N", 0.8333, 0.1667, 0.0708], ["Ga", 0.0, 0.5, 0.1136], ["Ga", 0.1667, 0.8333, 0.1136], ["Ga", 0.0, 0.0, 0.1136], ["Ga", 0.1667, 0.3333, 0.1136], ["Ga", 0.3333, 0.6667, 0.1136], ["Ga", 0.3333, 0.1667, 0.1136], ["Ga", 0.5, 0.5, 0.1136], ["Ga", 0.6667, 0.8333, 0.1136], ["Ga", 0.5, 0.0, 0.1136], ["Ga", 0.6667, 0.3333, 0.1136], ["Ga", 0.8333, 0.6667, 0.1136], ["Ga", 0.8333, 0.1667, 0.1136], ["N", 0.1667, 0.6667, 0.1276], ["N", 0.3333, 1.0, 0.1276], ["N", 0.1667, 0.1667, 0.1276], ["N", 0.3333, 0.5, 0.1276], ["N", 0.5, 0.8333, 0.1276], ["N", 0.5, 0.3333, 0.1276], ["N", 0.6667, 0.6667, 0.1276], ["N", 0.8333, 1.0, 0.1276], ["N", 0.6667, 0.1667, 0.1276], ["N", 0.8333, 0.5, 0.1276], ["N", 0.0, 0.8333, 0.1276], ["N", 1.0, 0.3333, 0.1276], ["Ga", 0.1667, 0.6667, 0.1703], ["Ga", 0.3333, 1.0, 0.1703], ["Ga", 0.1667, 0.1667, 0.1703], ["Ga", 0.3333, 0.5, 0.1703], ["Ga", 0.5, 0.8333, 0.1703], ["Ga", 0.5, 0.3333, 0.1703], ["Ga", 0.6667, 0.6667, 0.1703], ["Ga", 0.8333, 1.0, 0.1703], ["Ga", 0.6667, 0.1667, 0.1703], ["Ga", 0.8333, 0.5, 0.1703], ["Ga", 0.0, 0.8333, 0.1703], ["Ga", 1.0, 0.3333, 0.1703], ["N", 0.0, 0.5, 0.1843], ["N", 0.1667, 0.8333, 0.1843], ["N", 0.0, 0.0, 0.1843], ["N", 0.1667, 0.3333, 0.1843], ["N", 0.3333, 0.6667, 0.1843], ["N", 0.3333, 0.1667, 0.1843], ["N", 0.5, 0.5, 0.1843], ["N", 0.6667, 0.8333, 0.1843], ["N", 0.5, 0.0, 0.1843], ["N", 0.6667, 0.3333, 0.1843], ["N", 0.8333, 0.6667, 0.1843], ["N", 0.8333, 0.1667, 0.1843], ["Ga", 0.0, 0.5, 0.2271], ["Ga", 0.1667, 0.8333, 0.2271], ["Ga", 0.0, 0.0, 0.2271], ["Ga", 0.1667, 0.3333, 0.2271], ["Ga", 0.3333, 0.6667, 0.2271], ["Ga", 0.3333, 0.1667, 0.2271], ["Ga", 0.5, 0.5, 0.2271], ["Ga", 0.6667, 0.8333, 0.2271], ["Ga", 0.5, 0.0, 0.2271], ["Ga", 0.6667, 0.3333, 0.2271], ["Ga", 0.8333, 0.6667, 0.2271], ["Ga", 0.8333, 0.1667, 0.2271], ["N", 0.1667, 0.6667, 0.2411], ["N", 0.3333, 1.0, 0.2411], ["N", 0.1667, 0.1667, 0.2411], ["N", 0.3333, 0.5, 0.2411], ["N", 0.5, 0.8333, 0.2411], ["N", 0.5, 0.3333, 0.2411], ["N", 0.6667, 0.6667, 0.2411], ["N", 0.8333, 1.0, 0.2411], ["N", 0.6667, 0.1667, 0.2411], ["N", 0.8333, 0.5, 0.2411], ["N", 0.0, 0.8333, 0.2411], ["N", 1.0, 0.3333, 0.2411], ["H", 0.3333, 1.0, 0.2634], ["H", 0.1667, 0.1667, 0.2634], ["H", 0.3333, 0.5, 0.2634], ["H", 0.5, 0.8333, 0.2634], ["H", 0.6667, 0.6667, 0.2634], ["H", 0.6667, 0.1667, 0.2634], ["H", 0.8333, 0.5, 0.2634], ["H", 0.0, 0.8333, 0.2634], ["H", 1.0, 0.3333, 0.2634], ["Sc", 0.9895, 0.3481, 0.6768], ["O", 0.3436, 0.3258, 0.6994], ["O", 0.3362, 0.3477, 0.9101], ["O", 0.3365, 0.9983, 0.7587], ["Sc", 0.6648, 0.1603, 0.6785], ["O", 0.0001, 0.116, 0.7065], ["O", 0.2396, 0.2112, 0.7574], ["O", 0.8397, 0.1955, 0.9621], ["O", 0.4853, 0.5511, 0.8476], ["O", 0.6928, 0.5019, 0.87], ["Sc", 0.0235, 0.4391, 0.8769], ["Al", 0.6543, 0.6777, 0.6646], ["O", 0.5305, 0.34, 0.7532], ["O", 0.746, 0.8216, 0.8079], ["Sc", 0.8019, 0.0692, 0.8818], ["O", 0.0588, 0.1065, 0.8006], ["Al", 0.24, 0.193, 0.7959], ["O", 0.1521, 0.3226, 0.6571], ["Sc", 0.3701, 0.1632, 0.7347], ["O", 0.4973, 0.9955, 0.9587], ["O", 0.3225, 0.6404, 0.6565], ["O", 0.3721, 0.9451, 0.8401], ["O", 0.4239, 0.6716, 0.7959], ["Al", 0.6758, 0.6387, 0.7182], ["O", 0.5988, 0.2191, 0.8148], ["Sc", 0.3403, 0.5143, 0.933], ["O", 0.0005, 0.99, 0.6555], ["O", 0.0437, 0.6258, 0.8702], ["O", 0.5461, 0.8286, 0.8483], ["O", 0.6686, 0.3546, 0.959], ["Sc", 0.5119, 0.3466, 0.6733], ["O", 0.5463, 0.6425, 0.6965], ["Sc", 0.2666, 0.6022, 0.7648], ["O", 0.0211, 0.6948, 0.704], ["Sc", 0.4367, 0.0332, 0.7996], ["Sc", 0.6993, 0.0632, 0.7509], ["O", 0.8946, 0.1271, 0.7622], ["O", 0.1687, 0.434, 0.7895], ["O", 0.2984, 0.0933, 0.8118], ["Sc", 0.5423, 0.4165, 0.8356], ["O", 0.5825, 0.961, 0.7889], ["O", 0.5182, 0.5114, 0.6501], ["O", 0.2985, 0.838, 0.7041], ["Sc", 0.3302, 0.9882, 0.9296], ["O", 0.13, 0.663, 0.7556], ["O", 0.348, 0.5289, 0.737], ["Sc", 0.6166, 0.713, 0.8727], ["O", 0.1605, 0.852, 0.9577], ["O", 0.1627, 0.4757, 0.9096], ["O", 0.5167, 0.193, 0.7017], ["Sc", 0.4398, 0.4519, 0.7614], ["O", 0.1531, 0.4011, 0.8513], ["Al", 0.5826, 0.8239, 0.8094], ["O", 0.3815, 0.6869, 0.9595], ["O", 0.2033, 0.9437, 0.8935], ["Sc", 0.4615, 0.3156, 0.9371], ["O", 0.9762, 0.9633, 0.9586], ["Sc", 0.8637, 0.5753, 0.8462], ["Sc", 0.9716, 0.8027, 0.6757], ["Sc", 0.3389, 0.5088, 0.6917], ["O", 0.8535, 0.3149, 0.7991], ["O", 0.8605, 0.131, 0.8355], ["O", 0.6406, 0.6334, 0.7554], ["O", 0.1733, 0.3647, 0.961], ["Sc", 0.5118, 0.8411, 0.9301], ["O", 0.6417, 0.1081, 0.8639], ["Sc", 0.6462, 0.2923, 0.8803], ["O", 0.0136, 0.506, 0.6527], ["O", 0.1989, 0.0195, 0.7072], ["O", 0.8257, 0.3437, 0.7031], ["O", 0.6517, 0.3098, 0.652], ["Sc", 0.0255, 0.0621, 0.7493], ["O", 0.6591, 0.4818, 0.7034], ["Sc", 0.1717, 0.2787, 0.8832], ["Sc", 0.8059, 0.7157, 0.7812], ["Sc", 0.9876, 0.2473, 0.7989], ["O", 0.3379, 0.1469, 0.9589], ["O", 0.7395, 0.5356, 0.8092], ["O", 0.1629, 0.8338, 0.6533], ["Sc", 0.8514, 0.5203, 0.9375], ["O", 0.8526, 0.6692, 0.9637], ["O", 0.8075, 0.793, 0.6995], ["Al", 0.7516, 0.2132, 0.8309], ["O", 0.4796, 0.4797, 0.9597], ["Al", 0.4841, 0.9338, 0.865], ["O", 0.8184, 0.351, 0.9119], ["O", 0.5004, 0.0111, 0.6541], ["Al", 0.9896, 0.8223, 0.9464], ["O", 0.458, 0.2534, 0.8617], ["O", 0.9892, 0.4963, 0.9597], ["O", 0.9736, 0.7992, 0.8487], ["Sc", 0.6736, 0.1709, 0.939], ["O", 0.9776, 0.861, 0.7582], ["Sc", 0.3368, 0.993, 0.6771], ["O", 0.812, 0.4971, 0.7497], ["O", 0.9787, 0.2262, 0.8978], ["Al", 0.0561, 0.7858, 0.8823], ["Sc", 0.9401, 0.9667, 0.8376], ["O", 0.4119, 0.8885, 0.9008], ["O", 0.3749, 0.3711, 0.8046], ["Sc", 0.82, 0.9859, 0.6829], ["Sc", 0.977, 0.5277, 0.7275], ["O", 0.6662, 0.2172, 0.7504], ["Sc", 0.1667, 0.164, 0.6801], ["O", 0.131, 0.5005, 0.7036], ["O", 0.5138, 0.6823, 0.9088], ["O", 0.6836, 0.8389, 0.6514], ["Sc", 0.2879, 0.068, 0.8556], ["O", 0.6868, 0.0143, 0.9177], ["O", 0.1259, 0.1109, 0.8589], ["O", 0.8311, 0.3708, 0.8534], ["O", 0.8326, 0.1608, 0.6555], ["O", 0.3297, 0.163, 0.6536], ["Sc", 0.1805, 0.6741, 0.6768], ["Sc", 0.7158, 0.3613, 0.7831], ["Sc", 0.3136, 0.5051, 0.8239], ["O", 0.8053, 0.8971, 0.872], ["O", 0.8092, 0.6728, 0.651], ["O", 0.9499, 0.7239, 0.9137], ["Sc", 0.0098, 0.3379, 0.9386], ["Al", 0.6785, 0.3541, 0.725], ["O", 0.5168, 0.1835, 0.9145], ["Sc", 0.1682, 0.845, 0.7364], ["O", 0.6958, 0.0278, 0.7073]]}, "definitions": "The barrier for holes is the channel's valence edge less the insulator's, and that for electrons is the insulator's conduction edge less the channel's. By our own rule, the glass's valence edge passes over one filled level for every 20 anions, which in oxides usually puts it 0.2 to 0.7 eV under the highest, and with nitrogen can put it further. Its conduction edge passes over up to as many empty levels that are spread over fewer than ten atoms.", "notes_on_the_results": {"known_limit": "Against 12 measured cases on GaN and SiC, ten of this method's conduction edges were within about 0.8 eV, as often high as low. MgO's was about 3 eV too low, and that of an oxide of Al and Ti 1.5 eV too high. So a change in the barrier for electrons between insulators was no better than predicting none. "}, "run_times": ["r²SCAN and HSE06 on the channel's crystal (4 atoms): 11 s on 16 vCPUs (Intel Xeon).", "melt, quench and vibrations of the glass with PET-MAD, 6 runs (110 atoms): 2,242 to 2,596 s each on 4 vCPUs (AMD EPYC).", "r²SCAN relaxation of the glass in the DFT code, 6 runs (110 atoms): 73 to 520 s each on 16 vCPUs (AMD EPYC, Intel Xeon).", "levels of the glass in the DFT code, once with HSE06 and twice with dielectric-dependent PBE0, 6 runs (110 atoms): 226 to 497 s each on 16 vCPUs (AMD EPYC, Intel Xeon).", "melt and quench of the insulator on the channel with PET-MAD, 10 runs (292 atoms): 612 to 1,667 s each on 16 vCPUs (AMD EPYC, Intel Xeon).", "r²SCAN relaxation of the stack in the DFT code, 10 runs (382 atoms): 312 to 623 s each on 16 vCPUs (AMD EPYC, Intel Xeon)."]}